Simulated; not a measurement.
{"formula": "Fe7O4(PO4)4", "space_group": "P-1", "property": "effective masses", "method": {"name": "r²SCAN+U without spin–orbit coupling or phonons, as the bare bands' conductivity masses, averaged over each edge's carriers at 300 K", "program": "The DFT code and BoltzTraP2 26.3.1"}, "notes": ["A carrier's mass is the harmonic mean over directions.", "The distance to the next band is the least at one k-point, among the states within 0.1 eV of the edge.", "A density-of-states mass is that of one band with both spins which would hold as many carriers.", "The moments are held in their order, which a real crystal may have lost at 300 K. Another order, even of nearly the same energy, can halve or double a heavy mass.", "Values are capped at 50 mₑ. A heavier mass is only rough, and the interpolation's noise can make it far too light.", "The calculated cell is nearly 2 copies of a smaller one. That folds the bands, so the next band can be the same one, brought from another wavevector.", "These masses can depend strongly on the U, and with the same U two codes differed by a quarter in one of our tests. Real carriers in such a crystal may hop as small polarons, which are left out.", "The remaining notes are on the crystal's structure and ground state.", "In our tests on oxides, the gap in r²SCAN with a U missed measured ones by 0.5 eV on average, and was about as often too wide as too narrow.", "r²SCAN+U can choose the wrong magnetic order, or give one to a crystal that really has none."], "caution": "Some of these results are doubtful; see the notes after them.", "values": {"electron_mass_mₑ": 2.8, "electron_masses_by_direction_mₑ": {"at 2° from [11−1]": 0.97, "at 18° from [011]": 26, "at 17° from [101]": "over 50"}, "electron_density_of_states_mass_mₑ": 5.4, "effective_density_of_conduction_states_at_300_K_per_cm3": 3.1e+20, "distance_to_the_next_conduction_band_of_its_spin_eV": 0.31, "distance_to_the_conduction_bottom_of_the_other_spin_eV": 0.42, "hole_mass_mₑ": 9.1, "hole_masses_by_direction_mₑ": {"at 4° from [11−1]": 3.5, "at 3° from [111]": 26, "along [1−10]": "over 50"}, "hole_density_of_states_mass_mₑ": 9.0, "effective_density_of_valence_states_at_300_K_per_cm3": 6.8e+20, "distance_to_the_next_valence_band_of_its_spin_eV": 0.76, "distance_to_the_valence_top_of_the_other_spin_eV": 0.56}, "structure": {"cell": {"a": 7.241, "b": 7.344, "c": 7.512, "alpha": 90.36, "beta": 91.29, "gamma": 117.91}, "sites": [["Fe", "1a", 0, 0, 0], ["Fe", "1c", 0, 0.5, 0], ["Fe", "1f", 0.5, 0, 0.5], ["Fe", "2i", 0.2407, 0.753, 0.7588], ["Fe", "2i", 0.2815, 0.2687, 0.2757], ["P", "2i", 0.0051, 0.2486, 0.627], ["P", "2i", 0.4883, 0.2522, 0.8752], ["O", "2i", -0.0056, 0.7552, 0.8663], ["O", "2i", 0.0695, 0.4416, 0.7472], ["O", "2i", 0.0606, 0.9361, 0.2489], ["O", "2i", 0.1822, 0.2797, 0.5086], ["O", "2i", 0.1893, 0.79, 0.4895], ["O", "2i", 0.3073, 0.1909, 0.0046], ["O", "2i", 0.3183, 0.7246, 0.015], ["O", "2i", 0.4132, 0.0732, 0.7385], ["O", "2i", 0.4592, 0.5513, 0.221], ["O", "2i", 0.4956, 0.2089, 0.3473]], "relaxed_in": "r²SCAN+U (U = 2.5 eV on Fe)", "starting_structure": "a calculated one from the Materials Project"}, "ground_state": {"method": "r²SCAN+U", "program": "dft", "energy_above_hull_meV_per_atom": 16, "magnetic_order": "ferrimagnetic"}, "notes_on_the_results": {"notes": ["Electrons: 0.97 mₑ at 2° from [11−1], 25.6 at 18° from [011] and 55 at 17° from [101], with a harmonic mean of 2.75. Their density-of-states mass, that of one band with both spins which would hold as many carriers as all their valleys do, is 5.35 mₑ. At the edge's own wavevector, the next band of its spin lies 0.59 eV higher. Among the states within 0.1 eV of the edge, that vertical distance falls to about 0.31 eV. The other spin's edge lies about 0.42 eV higher.", "Holes: 3.45 mₑ at 4° from [11−1], 26.3 at 3° from [111] and 1000 along [1−10], with a harmonic mean of 9.13. Their density-of-states mass, that of one band with both spins which would hold as many carriers as all their valleys do, is 8.99 mₑ. At the edge's own wavevector, the next band of its spin lies 0.99 eV lower. Among the states within 0.1 eV of the edge, that vertical distance falls to about 0.76 eV. The other spin's edge lies about 0.56 eV lower."], "on_the_method": {"known_error": "We have no test on magnets or on bands as narrow as its holes', whose masses depend strongly on the functional and the U, and whose real carriers often hop as small polarons."}}, "run_times": {"this_property": ["r²SCAN+U single point with band energies, 6 runs (31 atoms, 120 k-points, spin-polarised): from 41 s (bands at 1 k-point) to 1.9 min (bands at 320 k-points) on 16 vCPUs (AMD EPYC), summing to 8.9 min.", "BoltzTraP2, band interpolation and Boltzmann transport (31 atoms, 4 bands, 630 irreducible k-points): 7 s on 4 vCPUs (AMD EPYC).", "Together these used 2.4 vCPU-hours."]}}